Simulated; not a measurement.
{"formula": "AgGaS2", "space_group": "I-42d", "property": "an insulator's onset of absorption, refractive index and limiting solar efficiency", "method": {"name": "an absorption spectrum, starting from the crystal as relaxed in r²SCAN", "program": "dft", "settings": {"gap": "own", "wavelength": 589, "thickness": 500}, "run_in": "r²SCAN", "by_quantity": ["optical gap: r²SCAN with independent particles and r²SCAN's gap, where absorption reaches 1 per μm", "birefringence: r²SCAN with independent particles and r²SCAN's gap, at long wavelengths; in size", "electronic permittivity: r²SCAN with independent particles and r²SCAN's gap; a mean over directions", "refractive index: r²SCAN with independent particles and r²SCAN's gap, at long wavelengths; a mean over directions"], "in_general": "Direct transitions are summed as independent particles, usually on r²SCAN's bands, and all are moved by one shift, to the chosen method's least direct gap. Excitons, local fields, phonons and spin–orbit coupling are left out. Abbe numbers are typically a quarter too high, and absorption near the edge is often only half the measured. The DFT code gives the shifted dielectric function and the gap's transitions, from few k-points, since it interpolates by k·p theory. Our own scripts work out the absorption, indices, Kane energy and a film's limiting efficiency under NREL's ASTM G173 spectrum."}, "structure": {"cell": {"a": 5.758, "c": 10.384}, "sites": [["Ag", "4a", 0, 0, 0], ["Ga", "4b", 0, 0, 0.5], ["S", "8d", 0.2894, 0.25, 0.125]], "relaxed_in": "r²SCAN", "starting_structure": "a measured one from the Crystallography Open Database"}, "values": {"photon_energy_at_which_absorption_reaches_1_per_μm_in_eV": 1.82, "height_of_the_onset_of_absorption_above_the_band_gap_in_eV": 0.25, "Kane_energy_of_the_transition_across_the_least_direct_gap_in_eV": 2.11, "spread_of_the_onset_of_absorption_between_polarisations_in_eV": 0.27, "absorption_coefficient_at_589_nm_in_per_μm": 3.19, "limiting_solar_efficiency_of_a_film_500_nm_thick_in_%": 24.8, "refractive_index_at_589_nm": 2.8, "refractive_index_at_589_nm_if_that_lies_below_the_direct_gap": null, "long-wave_refractive_index_by_independent_particles": 2.55, "electronic_permittivity_by_independent_particles": 6.49, "birefringence_at_589_nm": 0.143, "birefringence_at_589_nm_if_that_lies_below_the_direct_gap": null, "long-wave_birefringence_by_independent_particles": 0.058, "Abbe_number": null}, "notes_on_the_results": {"notes": ["Optical spectrum by independent particles, in the DFT code with r²SCAN, without excitons, local fields, phonons or spin–orbit coupling. The least direct gap is the same as in r²SCAN, 1.57 eV. That is also its band gap.", "The transition across r²SCAN's least direct gap, at Γ, is allowed: its Kane energy 2|p|²/m is 2.11 eV, as a mean over polarisations (0.00 across c and 6.3 along c).", "Averaged over polarisations, absorption reaches 1 per μm (10⁴ cm⁻¹) at 1.82 eV, which is 0.25 eV above the band gap of 1.57 eV, and 10 per μm at 2.98 eV. At 589 nm (2.10 eV) it is 3.2 per μm.", "Some polarisation reaches 1 per μm at 1.61 eV, and at 1.88 eV all of them do, a spread of 0.27 eV. By axis, it is first reached at 1.88 eV across c and 1.61 eV along c.", "Up to 9 eV, the mean ε₂ has peaks of 4.5 at 3.4 eV, 5.5 at 4.0 eV, 7.8 at 5.5 eV and 8.6 at 7.0 eV.", "With the ions held, the mean permittivity is 6.49 in the static limit, for a long-wave index of 2.55 and a birefringence of 0.058. At 589 nm the mean refractive index is 2.80 (2.85 across c and 2.71 along c), with a birefringence of 0.143. That photon's energy lies above the direct gap, so the index there is the real part of a complex one, and can change fast with the wavelength. The mean index rises by 0.0637 from 656 to 486 nm, for an Abbe number of 28.3, which doesn't count, since the crystal absorbs at or near those wavelengths.", "Sunlight (AM1.5G) offers 26.5 mA/cm² above the band gap of 1.57 eV, of which a film 500 nm thick on a mirror, with no reflection at its front, absorbs 21.3. With only the radiative loss of a perfect absorber with that gap, the film's efficiency would be 24.8%."]}, "run_times": {"this_calculation": ["r²SCAN single point with independent-particle optics, 2 runs (8 atoms, 5×5×5 k-mesh): 23 s (1 k-point for the optics, 14 empty bands) and 1.7 min (34 empty bands) on 4 vCPUs (Intel Xeon)."]}}